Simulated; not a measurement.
{"formula": "FeAlB", "space_group": "Pmma", "property": "Bader charges", "method": {"name": "r²SCAN, with Bader's analysis of the density", "program": "our DFT code", "known_error": "In our tests on over 100 crystals, our DFT code's and VASP's mean charges of an element differed by 0.01 e in the median, and by about 0.3 e at most, in perchlorates, where our DFT code's match a calculation with all the electrons."}, "notes": ["Sites are numbered by element in the order of the structure's list, and are given only where an element's atoms differ by 0.05 e or more.", "A Bader charge is not an oxidation state: in a salt it's usually smaller, and in an alloy it also counts how the atoms share the space.", "Our own script averages the atoms' charges, and gives any maximum of the density on a bond between two like atoms of a non-metal or metalloid to those atoms.", "Electrons between the atoms, as in an electride, count as an atom's unless the density has a maximum there.", "The remaining notes are on the crystal's structure and ground state.", "r²SCAN puts the magnetic metals Cr, Fe and Co too low in energy beside many of their compounds, so one that has been made can seem unstable, most of all where that element is among its competing phases.", "r²SCAN can give a metal moments that are too large, or that the real one lacks, and can choose the wrong order."], "values": {"mean_charges_e": {"Fe": -0.66, "Al": 2.23, "B": -1.56}, "charges_of_unlike_sites_e": {"B1": -1.41, "B2": -1.64}, "mean_basin_volumes_Å3": {"Fe": 13.0, "Al": 4.3, "B": 11.7}}, "structure": {"cell": {"a": 9.947, "b": 3.045, "c": 5.765}, "sites": [["Fe", "2e", 0.25, 0, 0.184], ["Fe", "4i", 0.1201, 0, 0.5727], ["Al", "2f", 0.25, 0.5, 0.8455], ["Al", "4j", 0.0522, 0.5, 0.2408], ["B", "2f", 0.25, 0.5, 0.4432], ["B", "4i", 0.0814, 0, 0.9455]], "relaxed_in": "r²SCAN", "starting_structure": "a calculated one from the Alexandria database"}, "ground_state": {"method": "r²SCAN", "program": "our DFT code", "energy_above_hull_meV_per_atom": 135, "magnetic_order": "ferrimagnetic"}, "run_times": {"this_property": ["Our DFT code, r²SCAN single point with Bader charges (18 atoms, 504 k-points, spin-polarised): 60 s on 16 vCPUs (AMD EPYC)."]}}